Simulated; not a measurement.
{"formula": "C16H12BrFO2S", "space_group": "P-1", "property": "Bader charges", "method": {"name": "r²SCAN+rVV10, with Bader's analysis of the density", "program": "our DFT code", "known_error": "In our tests on over 100 crystals, our DFT code's and VASP's mean charges of an element differed by 0.01 e in the median, and by about 0.3 e at most, in perchlorates, where our DFT code's match a calculation with all the electrons."}, "notes": ["Sites are numbered by element in the order of the structure's list, and are given only where an element's atoms differ by 0.05 e or more.", "A Bader charge is not an oxidation state: in a salt it's usually smaller, and in an alloy it also counts how the atoms share the space.", "Our own script averages the atoms' charges, and gives any maximum of the density on a bond between two like atoms of a non-metal or metalloid to those atoms.", "The remaining notes are on the crystal's structure and ground state.", "In a crystal of molecules, the gap in r²SCAN+rVV10 was typically 35 to 45% narrower than by G₀W₀ in our tests."], "structure": {"cell": {"a": 7.575, "b": 8.522, "c": 12.055, "alpha": 96.14, "beta": 92.94, "gamma": 113.48}, "sites": [["C", "2i", 0.0095, 0.3113, 0.4159], ["C", "2i", 0.0238, 0.1771, 0.577], ["C", "2i", 0.104, 0.463, 0.8777], ["C", "2i", 0.1153, 0.2602, 0.4901], ["C", "2i", 0.1672, 0.8587, 0.4077], ["C", "2i", 0.1831, 0.7226, 0.57], ["C", "2i", 0.189, 0.649, 0.8693], ["C", "2i", 0.2002, 0.0701, 0.1095], ["C", "2i", 0.2673, 0.9234, 0.9324], ["C", "2i", 0.2719, 0.8059, 0.4824], ["C", "2i", 0.2804, 0.7402, 0.7875], ["C", "2i", 0.2846, 0.072, 0.9998], ["C", "2i", 0.3347, 0.9199, 0.8267], ["C", "2i", 0.3838, 0.2252, 0.9558], ["C", "2i", 0.4311, 0.0732, 0.7836], ["C", "2i", 0.4538, 0.2231, 0.851], ["H", "2i", 0.0539, 0.588, 0.1281], ["H", "2i", 0.0775, 0.377, 0.3472], ["H", "2i", 0.1276, 0.1582, 0.1163], ["H", "2i", 0.1456, 0.393, 0.8103], ["H", "2i", 0.1536, 0.4393, 0.9583], ["H", "2i", 0.0947, 0.9412, 0.1181], ["H", "2i", 0.2325, 0.9296, 0.3405], ["H", "2i", 0.2643, 0.2823, 0.4798], ["H", "2i", 0.3117, 0.113, 0.1806], ["H", "2i", 0.4223, 0.8303, 0.4743], ["H", "2i", 0.4043, 0.3467, 0.0043], ["H", "2i", 0.4802, 0.0745, 0.701], ["O", "2i", 0.1772, 0.7579, 0.9576], ["O", "2i", 0.4744, 0.2634, 0.3598], ["S", "2i", 0.3177, 0.6446, 0.6598], ["Br", "2i", 0.4226, 0.5631, 0.2062], ["F", "2i", 0.1264, 0.1288, 0.6503]], "relaxed_in": "r²SCAN+rVV10", "starting_structure": "a measured one from the Crystallography Open Database"}, "values": {"mean_charges_e": {"C": 0.06, "H": 0.07, "O": -1.24, "S": 1.41, "Br": -0.1, "F": -0.69}, "charges_of_unlike_sites_e": {"C1": 0.0, "C2": 0.47, "C3": 0.0, "C4": 0.02, "C5": 0.01, "C6": -0.2, "C7": 0.46, "C8": -0.02, "C9": 0.42, "C10": -0.01, "C11": -0.17, "C12": 0.06, "C13": 0.01, "C14": 0.0, "C15": 0.06, "C16": -0.11, "H1": 0.07, "H2": 0.07, "H3": 0.03, "H4": 0.07, "H5": 0.06, "H6": 0.03, "H7": 0.1, "H8": 0.14, "H9": 0.08, "H10": 0.09, "H11": 0.07, "H12": 0.08, "O1": -1.15, "O2": -1.33}, "mean_basin_volumes_Å3": {"C": 10.3, "H": 6.6, "O": 16.4, "S": 15.6, "Br": 36.6, "F": 16.5}}, "ground_state": {"method": "r²SCAN+rVV10", "program": "our DFT code", "energy_above_hull_meV_per_atom": 252, "magnetic_order": "none"}, "notes_on_the_results": {"notes": ["The basins leave out 2% of the cell, where the density is under 0.001 electrons per bohr³."]}, "run_times": {"this_property": ["Our DFT code, r²SCAN+rVV10 single point with Bader charges (66 atoms, 75 k-points): 82 s on 16 vCPUs (Intel Xeon)."]}}